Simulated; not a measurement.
{"formula": "MgAg3Au2", "space_group": "Cmmm", "property": "electric field gradients and quadrupole couplings", "method": {"name": "r²SCAN", "program": "dft", "known_error": "These runs use's own PAW data, which differ from the ground state's."}, "notes": ["The gradients are for atoms at rest. Vzz is the tensor's principal value of largest size. A coupling is the size of eQVzz/h, for the isotope's tabulated quadrupole moment Q (Stone, IAEA, INDC(NDS)-0833, 2021). A site's number counts its element's sites in the structure's order.", "Spin–orbit coupling is left out, which can move the gradients at and beside Au. In our tests it moved some heavy elements' by next to nothing, and Bi's in Bi₂Se₃ by over half."], "caution": "Some of these results are doubtful; see the notes after them.", "structure": {"cell": {"a": 4.061, "b": 12.262, "c": 4.184}, "sites": [["Mg", "2a", 0, 0, 0], ["Ag", "2c", 0.5, 0, 0.5], ["Ag", "4j", 0, 0.1674, 0.5], ["Au", "4i", 0, 0.3381, 0]], "relaxed_in": "r²SCAN", "starting_structure": "a calculated one from the Alexandria database"}, "values": {"sites": {"Mg": {"Vzz_1e21_V_per_m2": 0.45, "asymmetry": 0.55, "isotope": "25Mg", "quadrupole_coupling_size_MHz": 2.16, "highest_NQR_line_MHz": 0.615}, "Ag1": {"Vzz_1e21_V_per_m2": -4.01, "asymmetry": 0.95}, "Ag2": {"Vzz_1e21_V_per_m2": 2.0, "asymmetry": 0.78}, "Au": {"Vzz_1e21_V_per_m2": -4.43, "asymmetry": 0.49, "Vzz_axis": "along c", "isotope": "197Au", "quadrupole_coupling_size_MHz": 58.6, "highest_NQR_line_MHz": 30.5}}}, "ground_state": {"method": "r²SCAN", "program": "dft", "energy_above_hull_meV_per_atom": 35, "magnetic_order": "none"}, "notes_on_the_results": {"notes": ["At Au, a coarser mesh of k-points changes the gradient by 9%.", "By Löwdin's projections in the DFT code, Au's d orbitals hold 9.81 electrons, and dxy + dx²−y² − (dxz + dyz)/2 − dz² is 0.00, with z along the axis of Vzz. These counts move charge from anions to cations, so they compare only between sites with like neighbours, and to about 0.03 electron. A positive imbalance makes Vzz more positive, but uneven p orbitals, which aren't counted, often outweigh it.", "The gradient at Au is less sure than the known error says. Those of linear gold(I) were 11 to 38% too small, and those of square-planar gold(III) up to 1.9 mm/s off, most of all where the measured one is near zero.", "At Mg, Ag1 and Ag2, a coarser mesh of k-points may change the gradient by up to a quarter, or by 0.04 × 10²¹ V/m² where it is small.", "Where the asymmetry is near 1, Vzz's sign and axis say little."]}, "run_times": {"this_property": ["r²SCAN single point with electric field gradients (6 atoms, 3,900 k-points): 88 s on 4 vCPUs (Intel Xeon).", "r²SCAN single point with electric field gradients on a coarser k-mesh as a check (6 atoms, 1,920 k-points): 28 s on 4 vCPUs (Intel Xeon).", "r²SCAN single point (6 atoms, 768 k-points): 38 s on 4 vCPUs (Intel Xeon).", "Together these used 10 vCPU-minutes."]}}